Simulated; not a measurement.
{"formula": "GaAlSe2", "space_group": "I4/mcm", "property": "effective masses", "method": {"name": "r²SCAN without spin–orbit coupling or phonons, as the bare bands' conductivity masses, averaged over each edge's carriers at 300 K", "program": "The DFT code and BoltzTraP2 26.3.1"}, "notes": ["A carrier's mass is the harmonic mean over directions.", "The distance to the next band is the least at one k-point, among the states within 0.1 eV of the edge.", "Coordinates of k are in the reciprocal axes of the conventional cell."], "caution": "Some of these results are doubtful; see the notes after them.", "values": {"electron_mass_mₑ": 0.33, "electron_masses_by_direction_mₑ": {"in the ab plane": 0.4, "along c": 0.25}, "electron_density_of_states_mass_mₑ": 0.33, "effective_density_of_conduction_states_at_300_K_per_cm3": 4.8e+18, "conduction_bottom_at": "zone-boundary point k = (1, 0, 0)", "distance_to_the_next_conduction_band_eV": 2.6, "hole_mass_mₑ": 0.45, "hole_masses_by_direction_mₑ": {"in the ab plane": 0.33, "along c": 1.6}, "hole_density_of_states_mass_mₑ": 0.87, "effective_density_of_valence_states_at_300_K_per_cm3": 2e+19, "valence_top_at": "near k = (0, 0, 0.66)", "distance_to_the_next_valence_band_eV": 0.67}, "structure": {"cell": {"a": 7.851, "c": 6.193}, "sites": [["Ga", "4a", 0, 0, 0.25], ["Al", "4b", 0, 0.5, 0.25], ["Se", "8h", 0.1656, 0.6656, 0]], "relaxed_in": "r²SCAN", "starting_structure": "a calculated one from the Alexandria database"}, "ground_state": {"method": "r²SCAN", "program": "dft", "energy_above_hull_meV_per_atom": 127, "magnetic_order": "none"}, "notes_on_the_results": {"notes": ["The gap of these bands, 0.32 eV, is well under HSE06's with spin–orbit coupling, 0.58, so a light band's mass is probably too light.", "The remaining notes are on the crystal's structure and ground state.", "In r²SCAN, a gap as narrow as this crystal's is often half the real one, or less."], "on_the_method": {"known_error": "These bands' gap is far from HSE06's, which our tests don't cover, and a light band's mass can then be off by a factor of two or more."}}, "run_times": {"this_property": ["r²SCAN single point with band energies, 4 runs (8 atoms, 5×5×5 k-mesh): from 6 s (bands at 1 k-point) to 19 s (bands at 74 k-points) on 4 vCPUs (AMD EPYC), summing to 48 s.", "r²SCAN single point with band energies, 3 runs (8 atoms, 5×5×5 k-mesh): from 6 s (bands at 189 k-points) to 11 s (bands at 320 k-points) on 16 vCPUs (AMD EPYC), summing to 27 s.", "BoltzTraP2, band interpolation and Boltzmann transport (8 atoms, 2 bands, 383 irreducible k-points): 17 s on 4 vCPUs (AMD EPYC).", "Together these used 12 vCPU-minutes."]}}